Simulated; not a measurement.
{"formula": "LaCo2Si", "space_group": "Cmcm", "property": "Bader charges", "method": {"name": "r²SCAN, with Bader's analysis of the density", "program": "our DFT code", "known_error": "In our tests on over 100 crystals, our DFT code's and VASP's mean charges of an element differed by 0.01 e in the median, and by about 0.3 e at most, in perchlorates, where our DFT code's match a calculation with all the electrons."}, "notes": ["Sites are numbered by element in the order of the structure's list, and are given only where an element's atoms differ by 0.05 e or more.", "A Bader charge is not an oxidation state: in a salt it's usually smaller, and in an alloy it also counts how the atoms share the space.", "Our own script averages the atoms' charges, and gives any maximum of the density on a bond between two like atoms of a non-metal or metalloid to those atoms.", "Electrons between the atoms, as in an electride, count as an atom's unless the density has a maximum there.", "The remaining notes are on the crystal's structure and ground state.", "r²SCAN puts the magnetic metals Cr, Fe and Co too low in energy beside many of their compounds, so one that has been made can seem unstable, most of all where that element is among its competing phases.", "r²SCAN can give a metal moments that are too large, or that the real one lacks, and can choose the wrong order."], "structure": {"cell": {"a": 4.138, "b": 16.53, "c": 4.009}, "sites": [["La", "4c", 0, 0.1037, 0.25], ["Co", "4c", 0, 0.4657, 0.25], ["Co", "4c", 0, 0.752, 0.25], ["Si", "4c", 0, 0.3149, 0.25]], "relaxed_in": "r²SCAN", "starting_structure": "a guess, made by putting other elements into a known structure and scaling its cell"}, "values": {"mean_charges_e": {"La": 1.44, "Co": -0.61, "Si": -0.22}, "charges_of_unlike_sites_e": {"Co1": -0.69, "Co2": -0.54}, "mean_basin_volumes_Å3": {"La": 20.6, "Co": 16.0, "Si": 15.8}}, "ground_state": {"method": "r²SCAN", "program": "our DFT code", "energy_above_hull_meV_per_atom": 90, "magnetic_order": "ferrimagnetic"}, "run_times": {"this_property": ["Our DFT code, r²SCAN single point with Bader charges (8 atoms, 630 k-points, spin-polarised): 30 s on 16 vCPUs (AMD EPYC)."]}}